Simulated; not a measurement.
{"formula": "RbNdP4O12", "space_group": "C2/c", "property": "vacancy", "of": {"defect": "Rb vacancy", "charge": 0}, "method": {"name": "r²SCAN supercell, relaxed in a fixed cell", "program": "our DFT code", "known_error": "In 25 pure metals the vacancy's energy was 0.3 eV from the measured one on average and up to 1.1 eV off, and five vacancies other than O's in compounds with a gap were 0.2 to 1.1 eV too low; no alloy or metallic compound was checked, and of magnetic compounds only two oxides, whose O vacancies were 0.3 and 0.9 eV too high."}, "notes": ["It is in a supercell of 108 atoms that repeats every 11.9 Å.", "The 4f electrons of Nd are held in the core, so a vacancy's electrons or holes can't change their number here. If they do in the real crystal, the vacancy takes less energy.", "In the compound the chemical potential of Rb is at most its element's, and wherever it is lower, the vacancy costs less by as much.", "Only the neutral defect was calculated, though in a crystal with a gap a charged one may cost less.", "The remaining notes are on the crystal's structure and ground state.", "Nd is calculated as trivalent, with its 4f electrons held in the core, so their moment and levels are left out. Its PAW file is pslibrary's, regenerated with an added f projector that was set by agreement with VASP.", "The gap in r²SCAN is usually too narrow, but the 4f levels that are left out, above all Pr's and Tb's, can really lie inside a wide gap, and make the real one narrower still."], "caution": "Some of these results are doubtful; see the notes after them.", "values": {"formation_energy_with_its_atom_put_in_its_element_eV": 6.14, "the_same_with_no_atom_moved_eV": 6.31, "element_as": "bcc Rb (space group Im-3m)", "change_of_net_moment_without_4f_moments_muB": 1.0}, "structure": {"cell": {"a": 7.905, "b": 12.802, "c": 10.685, "beta": 110.98}, "sites": [["Rb", "4e", 0, 0.1868, 0.25], ["Nd", "4e", 0, 0.8783, 0.25], ["P", "8f", 0.0388, 0.3339, 0.9922], ["P", "8f", 0.2167, 0.477, 0.441], ["O", "8f", 0.0624, 0.2528, 0.6064], ["O", "8f", 0.0674, 0.4316, 0.9098], ["O", "8f", 0.0977, 0.3753, 0.4376], ["O", "8f", 0.1488, 0.0089, 0.4208], ["O", "8f", 0.2066, 0.3037, 0.1049], ["O", "8f", 0.2234, 0.0318, 0.6749]], "relaxed_in": "r²SCAN", "starting_structure": "a measured one from the Crystallography Open Database"}, "ground_state": {"method": "r²SCAN", "program": "our DFT code", "energy_above_hull_meV_per_atom": 0, "magnetic_order_without_4f_moments": "none"}, "notes_on_the_results": {"notes": ["Relaxing moves the nearest atoms: 8 O by between 0.03 Å inwards and 0.09 Å outwards; 2 P by 0.05 Å inwards.", "The crystal's gap in r²SCAN is 6.24 eV, and the vacancy leaves 1.0 holes in the valence band or near it.", "Many real oxides, nitrides and halides trap a hole on one or two anions beside a cation's vacancy, and a functional without exact exchange tends to spread it. So such a vacancy's empty levels may lie much deeper in the gap, and nothing here shows that it is a shallow acceptor.", "A learned potential (PET-OMat) gave DFT its first guess, and found no other low minimum by pushing the atoms around this vacancy."]}, "run_times": {"this_property": ["The learned potential PET-OMat, relaxations of a supercell with a vacancy (107 atoms, 1 defect position): 3.2 min on 16 vCPUs (AMD EPYC).", "Our DFT code, r²SCAN relaxation in a fixed cell, 3 runs (4 k-points): from 34 s (107 atoms, 5 steps) to 58 s (108 atoms, 6 steps) on 16 vCPUs, summing to 2.2 min.", "Our DFT code, r²SCAN single point, 5 runs: from 13 s (36 atoms, 48 k-points) to 90 s (107 atoms, 16 k-points, spin-polarised) on 16 vCPUs (AMD EPYC), summing to 3.8 min.", "Our DFT code, r²SCAN single point (36 atoms, 12 k-points): 14 s on 4 vCPUs (Intel Xeon).", "Together these used 2.5 vCPU-hours.", "Its runs, timed or not, include those on the perfect crystal, but not any shared ones behind its element's energy."]}}